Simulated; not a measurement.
{"formula": "Mg3WN4", "space_group": "Pmn2_1", "property": "relaxed structure and formation energy", "method": {"name": "r²SCAN", "program": "dft", "known_error": "On compounds other than oxides and halides in our tests, it missed measured formation enthalpies by 0.06 eV per atom and volumes by 1.6% on average. Its competing phases and elements may have used one too. Put on one zero, their energies agreed within 0.13 meV per atom in nine of ten, but about one magnetic run in fifty ended in another state."}, "notes": ["A learned potential took the relaxation's first steps, and DFT finished it. No distortion of lower symmetry was looked for, except any that an order of spins or orbitals brings, so the crystal may be unstable against one.", "The values with spin–orbit coupling rest on a further run, with no atom moved. All the others leave it out.", "The hull is built from a list of measured and predicted phases of these elements, in the same method. Most of those were relaxed by a learned potential and then loosely by DFT, which in a few left the potential's cell as it was.", "In our tests the cohesive energies of 22 transition metals missed by 0.4 eV per atom on average, and a compound carries its elements' errors in proportion.", "A label such as Mg1 counts that element's sites, in the structure's order.", "The formation energy is relative to hcp Mg, bcc W and N₂ molecules.", "The gap in r²SCAN is typically 20 to 30% too narrow, by our tests."], "structure": {"cell": {"a": 6.734, "b": 5.821, "c": 5.243}, "sites": [["Mg", "2a", 0, 0.1622, 0], ["Mg", "4b", 0.2477, 0.3312, 0.4994], ["W", "2a", 0, 0.8295, 0.4911], ["N", "2a", 0, 0.1361, 0.5978], ["N", "2a", 0, 0.8271, 0.1378], ["N", "4b", 0.2308, 0.6772, 0.5986]], "relaxed_in": "r²SCAN", "before_relaxation": {"source": "a calculated one from the Open Quantum Materials Database", "space_group": "Pmn2_1", "cell": {"a": 6.731, "b": 5.82, "c": 5.258}, "sites": [["Mg", "2a", 0, 0.1616, 0], ["Mg", "4b", 0.2478, 0.331, 0.4994], ["W", "2a", 0, 0.8293, 0.492], ["N", "2a", 0, 0.1381, 0.5997], ["N", "2a", 0, 0.827, 0.1365], ["N", "4b", 0.2326, 0.6759, 0.6002]]}}, "values": {"formation_energy_eV_per_atom": -1.076, "energy_above_hull_meV_per_atom": 0, "cohesive_energy_eV_per_atom": 5.11, "band_gap_eV": 4.12, "gap_is_direct": false, "least_direct_gap_eV": 4.19, "density_g_per_cm3": 5.05, "volume_Å3_per_atom": 12.84, "magnetic_order": "none", "formation_energy_with_spin_orbit_eV_per_atom": -1.069, "band_gap_with_spin_orbit_eV": 4.06, "least_direct_gap_with_spin_orbit_eV": 4.12, "dimensions_of_bonding": 3, "is_polar": true, "nearest_neighbours_Å": {"W–N": 1.85, "Mg–N": 2.06}, "neighbours": {"Mg1": "4 N (1 at 2.08, 2 at 2.10 and 1 at 2.11 Å) [MgN₄ tetrahedron, angles 106 to 119°]", "Mg2": "4 N (1 at 2.06, 2 at 2.08 and 1 at 2.11 Å) [MgN₄ tetrahedron, angles 106 to 115°]", "W": "4 N (1 at 1.85, 1 at 1.87 and 2 at 1.88 Å) [WN₄ tetrahedron]", "N1": "1 W at 1.87 Å and 3 Mg (2 at 2.08 and 1 at 2.11 Å)", "N2": "1 W at 1.85 Å and 3 Mg (2 at 2.06 and 1 at 2.08 Å)", "N3": "1 W at 1.88 Å and 3 Mg (1 at 2.08, 1 at 2.10 and 1 at 2.11 Å)"}, "shortest_distances_of_other_pairs_Å": {"Mg–W": 3.22, "Mg–Mg": 3.26}, "lowest_mixture_of_other_formulas": [{"formula": "MgWN2", "space_group": "P6_3/mmc", "share_of_atoms": 0.5, "formation_energy_eV_per_atom": -1.075, "structure_is_by_analogy": true}, {"formula": "Mg3N2", "space_group": "Ia-3", "share_of_atoms": 0.417, "formation_energy_eV_per_atom": -0.922, "structure_is_from": "the Materials Project"}, {"formula": "N2", "space_group": "Pa-3", "share_of_atoms": 0.083, "formation_energy_eV_per_atom": -0.016, "structure_is_from": "the Materials Project"}], "energy_above_that_mixture_meV_per_atom": -153}, "notes_on_the_results": {"notes": ["Through its 4 N, each Mg shares corners with 8 Mg (Mg–N–Mg 101 to 111°) and 4 W. Through its 4 N, W shares corners with 12 Mg.", "Learned potentials relaxed some other structures of this formula and put them higher, and DFT didn't calculate them. The nearest is in space group P31c, and is estimated to lie about 235 meV per atom higher.", "The relaxed crystal is itself among the listed phases, one from OQMD.", "No moments survive from a start with parallel spins.", "The band gap is indirect, from a point near k = (0, 0, 0.38) to the zone-boundary point k = (0.5, 0, 0.5). The least direct gap lies at the zone-boundary point k = (0.5, 0, 0.5). Here k is in the reciprocal axes of the conventional cell."]}, "run_times": {"relaxation_and_ground_state": ["The learned potential PET-MAD, first guess at the structure, which DFT may not use (16 atoms): 13 s on 4 vCPUs (Intel Xeon).", "r²SCAN single point, 3 runs (16 atoms): from 9 s (36 k-points) to 15 s (48 k-points, spin-polarised) on 4 vCPUs, summing to 38 s.", "r²SCAN relaxation (16 atoms, 48 k-points, 5 steps): 10 s on 4 vCPUs (AMD EPYC 9R45).", "r²SCAN single point with band energies, 3 runs (16 atoms, 48 k-points): from 8 s (bands at 8 k-points) to 46 s (bands at 42 k-points) on 4 vCPUs (AMD EPYC), summing to 74 s.", "r²SCAN+SOC single point with band energies (16 atoms, 36 k-points, bands at 12 k-points): 19 s on 4 vCPUs (Intel Xeon 6975P-C).", "Together these used 10 vCPU-minutes."]}}